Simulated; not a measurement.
{"formula": "V6Cr5Al", "space_group": "Immm", "property": "magnetic ground state among collinear orders", "method": {"name": "r²SCAN", "program": "dft", "known_error": "On metals of V to Ni other than oxides and halides in our tests, it told rightly whether a magnet has a net moment or is an antiferromagnet in 82 of 96, made strong magnets' net moments 14% too large on average, and gave moments to 13 of 22 that have no magnetic order. Its competing phases and elements may have used any of our builds. Put on one zero, their energies agreed within 0.13 meV per atom in nine of ten, but about one magnetic run in fifty ended in another state."}, "notes": ["The moments are spins alone, and a site's is that within a sphere whose radius is about 0.4 of its atom's shortest bond.", "A label such as V1 counts that element's sites, in the structure's order.", "Moments that are too large can reverse the polarisation's sign, as they do in iron.", "r²SCAN puts the magnetic metals Cr, Fe and Co too low in energy beside many of their compounds, so one that has been made can seem unstable, most of all where that element is among its competing phases.", "In our tests r²SCAN made most magnetic metals' net moments too large, a few by over half. A weak moment can be several times too large, and even a large one may not be real."], "caution": "Some of these results are doubtful; see the notes after them.", "values": {"magnetic_order": "ferrimagnetic", "kind_of_order_is_decided_in_this_method": true, "net_moment_μB_per_formula_unit": 1.08, "magnetisation_T": 0.081, "site_moments_μB": {"V1": -0.92, "V2": -1.02, "Cr1": 1.34, "Cr2": 1.58, "Cr3": 1.52}, "spin_polarisation_at_fermi_level_percent": -51, "list_of_orders": [{"order": "the ground state's order (spins opposed in all of the Cr1–V1 pairs at 2.50 Å and all of the Cr2–V2 pairs at 2.53 Å)", "energy_meV_per_magnetic_atom": 0}, {"order": "spins opposed in all of the Cr1–V1 pairs at 2.50 Å and 2/3 of the Cr2–V2 pairs at 2.53 Å (0.5 to 0.7 μB on V and 0.9 μB on Cr)", "energy_meV_per_magnetic_atom": 26}, {"order": "no moments", "energy_meV_per_magnetic_atom": 32}]}, "structure": {"cell": {"a": 4.162, "b": 5.941, "c": 12.542}, "sites": [["V", "4g", 0, 0.2339, 0], ["V", "8l", 0, 0.2557, 0.3294], ["Cr", "2b", 0, 0.5, 0.5], ["Cr", "4i", 0, 0, 0.1686], ["Cr", "4j", 0.5, 0, 0.3395], ["Al", "2c", 0.5, 0.5, 0]], "relaxed_in": "r²SCAN", "starting_structure": "a calculated one from the Alexandria database"}, "ground_state": {"method": "r²SCAN", "program": "dft", "energy_above_hull_meV_per_atom": 66}, "notes_on_the_results": {"notes": ["By their coarse meshes of k-points, the list's energies can be several meV off.", "The polarisation is averaged over about 0.1 eV, and is negative since it favours the minority spin.", "Spins are opposed in all of the Cr1–V1 pairs at 2.50 Å and in all of the Cr2–V1 pairs at 2.53 Å.", "This is the lowest state found from 81 collinear starts. The list's distances and energies, per V or Cr atom, are from rougher runs with fewer k-points, on the structure relaxed from parallel spins. Some spins of a parallel start turned over by themselves, so there is no relaxed parallel state to compare with."]}}